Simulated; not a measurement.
{"formula": "C9H7BrN2O", "space_group": "P2_1/c", "property": "relaxed structure and formation energy", "method": {"name": "r²SCAN+rVV10", "program": "dft", "known_error": "On molecular and organic crystals with hydrogen in our tests, none with a Hubbard U, it put 14 formation energies 0.1 eV per atom below their measured enthalpies, and made volumes 5% too small, on average. Its competing phases and elements may have used any of our builds. Put on one zero, their energies agreed within 0.13 meV per atom in nine of ten, but about one magnetic run in fifty ended in another state."}, "notes": ["The hull is built from a list of measured and predicted phases of these elements, in the same method. Most of those were relaxed by a learned potential and then loosely by DFT, which in a few left the potential's cell as it was.", "The formation energy leaves out zero-point energy, which matters with so much hydrogen.", "The cohesive energy is relative to free atoms, and not to free molecules.", "An organic compound can lie far above the hull and still keep, since its bonds change only over high barriers.", "The groups are judged by their atoms' distances, and leave out bonds to metals.", "A label such as C1 counts that element's sites, in the structure's order.", "The formation energy is relative to graphite, H₂ molecules, O₂ molecules, N₂ molecules and solid Br₂.", "Our list of phases has no other structure of this formula, so none was compared.", "In a crystal of molecules, the gap in r²SCAN+rVV10 was typically 35 to 45% narrower than by G₀W₀ in our tests."], "values": {"formation_energy_eV_per_atom": -0.037, "energy_above_hull_meV_per_atom": 343, "cohesive_energy_eV_per_atom": 5.02, "band_gap_eV": 3.21, "gap_is_direct": false, "least_direct_gap_eV": 3.24, "density_g_per_cm3": 1.83, "volume_Å3_per_atom": 10.83, "magnetic_order": "none", "covalent_groups_of_non_metals_per_formula_unit": {"C9H7BrN2O": 1}, "dimensions_of_bonding": 0, "is_polar": false, "nearest_neighbours_Å": {"C–H": 1.08, "C–N": 1.15, "C–O": 1.23, "C–C": 1.39, "C–Br": 1.9}, "neighbours": {"C1": "1 O at 1.23 Å, 1 N at 1.35 Å and 1 C at 1.47 Å", "C2": "1 N at 1.15 Å and 1 C at 1.47 Å (N–C–C 171°)", "C3": "3 H (1 at 1.08 and 2 at 1.09 Å) and 1 N at 1.46 Å", "C4": "2 C at 1.39 Å and 1 N at 1.43 Å", "C5, C6, C7 and C8": "1 H at 1.08 Å and 2 C at 1.39 Å (C–C–C 119 to 120°)", "C9": "2 C at 1.39 Å (122° apart) and 1 Br at 1.90 Å", "H1, H2, H3, H4, H5, H6 and H7": "1 C at 1.08 to 1.09 Å", "O": "1 C at 1.23 Å", "N1": "1 C at 1.15 Å", "N2": "3 C (1 at 1.35, 1 at 1.43 and 1 at 1.46 Å)", "Br": "1 C at 1.90 Å"}, "lowest_mixture_of_other_formulas": [{"formula": "C", "share_of_atoms": 0.425}, {"formula": "NH4Br", "space_group": "P-43m", "share_of_atoms": 0.3, "formation_energy_eV_per_atom": -0.6, "structure_is_from": "the Materials Project"}, {"formula": "NH4CH2O2N", "space_group": "Ibam", "share_of_atoms": 0.275, "formation_energy_eV_per_atom": -0.731, "structure_is_from": "the Materials Project"}], "energy_above_that_mixture_meV_per_atom": 343}, "structure": {"cell": {"a": 9.919, "b": 11.408, "c": 7.816, "beta": 101.66}, "sites": [["C", "4e", 0.0245, 0.0733, 0.1805], ["C", "4e", 0.044, 0.1651, 0.0557], ["C", "4e", 0.1363, 0.035, 0.6843], ["C", "4e", 0.2184, 0.6268, 0.3897], ["C", "4e", 0.2216, 0.7469, 0.36], ["C", "4e", 0.3271, 0.5716, 0.5012], ["C", "4e", 0.335, 0.6879, 0.9408], ["C", "4e", 0.4408, 0.6362, 0.581], ["C", "4e", 0.4443, 0.7444, 0.0478], ["H", "4e", 0.0405, 0.0773, 0.6241], ["H", "4e", 0.1382, 0.7105, 0.7711], ["H", "4e", 0.184, 0.5038, 0.0837], ["H", "4e", 0.2049, 0.1006, 0.7571], ["H", "4e", 0.3221, 0.0213, 0.0278], ["H", "4e", 0.3389, 0.5949, 0.9152], ["H", "4e", 0.4752, 0.0939, 0.8305], ["O", "4e", 0.1257, 0.0171, 0.2517], ["N", "4e", 0.0746, 0.23, 0.9568], ["N", "4e", 0.1062, 0.5568, 0.3013], ["Br", "4e", 0.3952, 0.1578, 0.3548]], "relaxed_in": "r²SCAN+rVV10", "before_relaxation": {"source": "a measured one from the Crystallography Open Database", "space_group": "P2_1/c", "cell": {"a": 10.02, "b": 11.491, "c": 8.169, "beta": 100.57}, "sites": [["C", "4e", 0.0215, 0.0739, 0.1825], ["C", "4e", 0.0403, 0.1642, 0.0561], ["C", "4e", 0.1384, 0.0309, 0.6827], ["C", "4e", 0.2188, 0.6272, 0.3861], ["C", "4e", 0.2262, 0.7459, 0.3556], ["C", "4e", 0.3216, 0.571, 0.4974], ["C", "4e", 0.337, 0.6906, 0.936], ["C", "4e", 0.4336, 0.6342, 0.5756], ["C", "4e", 0.4409, 0.7473, 0.0431], ["H", "4e", 0.0568, 0.072, 0.6364], ["H", "4e", 0.1573, 0.7174, 0.7818], ["H", "4e", 0.1749, 0.5055, 0.0947], ["H", "4e", 0.2038, 0.0846, 0.741], ["H", "4e", 0.3149, 0.008, 0.0189], ["H", "4e", 0.3418, 0.6109, 0.9185], ["H", "4e", 0.497, 0.0976, 0.8512], ["O", "4e", 0.121, 0.0205, 0.2517], ["N", "4e", 0.0654, 0.2276, 0.9575], ["N", "4e", 0.1075, 0.5587, 0.2992], ["Br", "4e", 0.3955, 0.1601, 0.3554]]}}, "measured": ["Measured at 100 K: a = 10.020 Å, b = 11.491 Å, c = 8.169 Å and β = 100.57° (Wang et al., The Journal of organic chemistry, 2017; COD 4032488). The relaxed volume is 6.3% smaller. In the measured cell, the relaxed fractional coordinates put every atom but H within 0.10 Å of its measured place, and every H within 0.26 Å. A measured place of H is often rough, above all where it was found with X-rays, which hardly see H and put it too near the atom that it is bonded to."], "notes_on_the_results": {"notes": ["DFT reaches this structure both by itself and after a learned potential has taken the relaxation's first steps. No distortion of lower symmetry was looked for, except any that an order of spins or orbitals brings, so the crystal may be unstable against one.", "Its volume ends 6% smaller than in the measured structure from which it began. The calculation leaves out thermal and zero-point expansion.", "The strongest bonds, judged by their lengths, form separate C₉H₇ON₂Br groups, and the shortest contact between those is H–H at 2.45 Å. Between atoms other than H it is O–Br at 3.08 Å.", "No moments survive from a start with parallel spins.", "The band gap is indirect, from a point near k = (0.17, 0, −0.38) to a point near k = (0.32, 0, 0.24). The least direct gap lies at a point near k = (0.19, 0, −0.3). Here k is in the reciprocal axes of the conventional cell."]}, "run_times": {"relaxation_and_ground_state": ["The learned potential PET-MAD, first guess at the structure, which DFT may not use (80 atoms): 33 s on 4 vCPUs (AMD EPYC).", "r²SCAN+rVV10 single point, 2 runs (80 atoms, 12 k-points, spin-polarised): 20 to 23 s each on 16 vCPUs (Intel Xeon).", "r²SCAN+rVV10 relaxation, 4 runs (80 atoms): from 11 s (12 k-points, 2 steps) to 60 s (8 k-points, 13 steps) on 16 vCPUs (Intel Xeon), summing to 2.4 min.", "r²SCAN+rVV10 single point with band energies, 3 runs (80 atoms, 12 k-points): from 28 s (bands at 11 k-points) to 1.8 min (bands at 56 k-points) on 16 vCPUs (Intel Xeon), summing to 2.8 min.", "Together these used 97 vCPU-minutes."]}}